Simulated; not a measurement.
{"formula": "GaAlTe3", "space_group": "Cc", "property": "point defect", "of": {"defect": "interstitial H"}, "method": {"name": "r²SCAN+rVV10 supercell at one k-point, searched from several starting structures in PBEsol, corrected for its size, and set against HSE06's band edges", "program": "VASP 6.6.1, with our DFT code for the band edges and the permittivity, and pydefect 0.10.1 for the correction", "known_error": "Hydrogen's levels were 0.07 eV from measured ones on average in eight semiconductors; formation energies were 0.5 eV off for Schottky and Frenkel pairs, nearly all in halides, and a like calculation of neutral oxygen vacancies was 0.8 eV off."}, "notes": ["Charges from +1 to −3 were calculated, in a supercell of 50 atoms whose images lie 11.7 Å apart. There, at one mean-value k-point, away from Γ, VASP relaxed 18 defect structures with PBEsol, and then, with r²SCAN+rVV10, the best at each charge that the defect held. A relaxation stops, often at its first step in the second functional, once it is predicted to gain under 4 meV more in the first or 8 meV in the second, and that gain is counted. One that runs out of steps may have up to 50 meV left. The size correction (after Kumagai and Oba) uses a static permittivity of 10.7 to 13.4 by axis.", "H₂ is taken as no richer than at 1000 K and 1 bar, and all else is at 0 K.", "The remaining notes are on the crystal's structure and ground state.", "Without spin–orbit coupling, a narrow gap in r²SCAN+rVV10 of a compound of Sb, Te, Hg or Tl can be too wide as well as too narrow.", "With spin–orbit coupling a gap in r²SCAN+rVV10 is usually too narrow, so it needn't be nearer the real one than the gap without."], "caution": "Some of these results are doubtful; see the notes after them.", "values": {"host_band_gap_eV": 1.4, "stable_charges": [1, -1], "transition_levels": [{"charges": "+1/-1", "above_valence_band_eV": 0.71, "below_conduction_band_eV": 0.69}], "formation_energy_with_fermi_level_at_valence_band_top_eV": {"+1": 0.73, "-1": 2.15, "-2": 4.3}, "formation_energy_with_fermi_level_in_mid_gap_eV": 1.43, "growth_for_these_energies": {"favours_the_defect": "most", "chemical_potentials_from_elements_at_0_K_eV": {"H": -0.71}, "in_equilibrium_with": ["H₂ gas at 1000 K and 1 bar"]}}, "structure": {"cell": {"a": 7.243, "b": 12.686, "c": 7.218, "beta": 108.55}, "sites": [["Ga", "4a", 0, 0.2505, 0], ["Al", "4a", 0.0284, 0.0866, 0.5042], ["Te", "4a", 0.3623, 0.4225, 0.6183], ["Te", "4a", 0.3894, 0.2375, 0.1119], ["Te", "4a", 0.3994, 0.083, 0.6456]], "relaxed_in": "r²SCAN+rVV10", "starting_structure": "a calculated one, made by putting other elements into a structure from the Materials Project or the Crystallography Open Database and relaxing it with the learned potential PET-OMat"}, "ground_state": {"method": "r²SCAN+rVV10", "program": "our DFT code", "energy_above_hull_meV_per_atom": 2, "magnetic_order": "none"}, "notes_on_the_results": {"notes": ["Aligned by the mean electrostatic potential, HSE06's valence-band top lies 0.23 eV below r²SCAN+rVV10's, and its conduction-band bottom 0.19 eV above r²SCAN+rVV10's, whose gap is 0.98 eV with the supercell's settings. These values leave out spin–orbit coupling, which narrows the ground state's gap by 0.15 eV. Unless it is said below, a deep level stays put while those edges move, so its depth changes by that edge's shift.", "The level (+1/−1) takes more than one electron at once (negative U), and there the charge 0 lies 0.66 eV higher by a hydrogen-like estimate.", "At a charge of +1, it has 1 Te at 1.75 Å. At a charge of −1, it has 2 Al at 1.72 to 1.79 Å, and 2 Al atoms have moved 0.5 to 0.7 Å towards it.", "At a charge of −3 at least one starting structure didn't settle, or rearranged the whole cell, and is left out.", "These numbers aren't settled, and are only for information. With the Fermi level at the valence-band top, the formation energy came out at 6.11 eV at a charge of −3.", "At a charge of −2, where it isn't stable, the last carriers may be the band's own, which only so small a cell holds near the defect. Only its likeliest places were calculated, so a lower one may have been missed. Only the nearest neighbours are listed, so longer bonds may be left out."]}, "run_times": {"this_property": ["Our DFT code, r²SCAN single point, 2 runs (10 atoms): 13 s (36 k-points) and 28 s (5×5×5 k-mesh) on 4 vCPUs.", "Our DFT code, r²SCAN single point with band energies (10 atoms, 36 k-points, bands at 79 k-points): 13 s on 16 vCPUs (AMD EPYC).", "Our DFT code, r²SCAN single point with band energies, 3 runs (10 atoms, 36 k-points): from 18 s (bands at 10 k-points) to 29 s (bands at 45 k-points) on 4 vCPUs (AMD EPYC), summing to 69 s.", "Our DFT code, HSE06 single point with band energies (10 atoms, 60 k-points, bands at 4 k-points): 3.8 min on 16 vCPUs (Intel Xeon).", "Our DFT code, r²SCAN single point with band energies (10 atoms, 4×4×4 k-mesh, bands at 4 k-points): 19 s on 4 vCPUs (Intel Xeon).", "Our DFT code, r²SCAN DFPT Γ-point phonons, permittivity and Born charges with their ground state (10 atoms, 80 k-points, 7×7×7 k-mesh for the density and further k-points of its own for the field's response): 6.0 min on 16 vCPUs (Intel Xeon).", "pydefect, finite-size charge corrections, 20 runs: 1 to 3 s each on 4 vCPUs, summing to 39 s.", "Its runs, timed or not, include those on the perfect crystal, and any on an element, but not those behind its hull of competing phases."]}}